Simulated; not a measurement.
{"film": "amorphous In–Ga oxide (In:Ga = 2:1)", "defect": "an oxygen vacancy", "series": "Oxygen vacancies in amorphous In–Ga oxide (In:Ga = 2:1), from site to site", "method": "Plane-wave PAW DFT in our DFT code, at the one k-point (¼, ¼, ¼) and at the film's own fixed lattice. r²SCAN found the structures, with the middle of a smooth cutoff at 330 eV in the searches and then at 540 eV. HSE06, DD-PBE0 and HISS are single points at those structures, at 510 eV. DD-PBE0 has 1/ε∞ = 0.259 of exact exchange, by the film's calculated ε∞, and HISS is a double range-separated hybrid. An even number of electrons was relaxed without spin, and then tested for a lower magnetic state in r²SCAN, but in the hybrids only at saddles with a narrow gap. \"HSE06, relaxed\" is no single point, but has each structure converged again in HSE06. At each charge DFT relaxed starting structures about the site, and for a full shell that stayed there a learned potential proposed more. The lowest form at the site was taken, which needn't be the lowest in the cell. Where hops were searched, it then settled, step by step, into any lower minimum that it reaches with its electrons kept, either over less than 0.2 eV or, if that minimum is no hop away, by a way no higher than its lowest hop. Values are for the settled form unless they say otherwise. A vacancy lies at that O site of the perfect film which is left over when all O are matched to those by the least movement, so it can move while trapped electrons stay on some of the same metals. An ionised one often settles at another site, and its main level then includes that move. Annealing, which wasn't done, would let an ionised one find lower sites and the glass close up further about it, and so raise its levels. A formation energy has the Fermi level at the conduction edge, counts O from ½O₂ and H from ½H₂ at rest, and has Kumagai and Oba's correction for a charge's images. A level (q/q′) is the Fermi level at which those charges tie. Levels are counted from the same method's conduction edge in the perfect cell, with its atoms at rest, so a negative one is in the gap and a positive one in the band. That edge is at Γ, from a 2×2×2 mesh. Electrons that spread over more than a quarter of the atoms are the band's, and give no value. Atoms' shares and charges, lengths and harmonic wavenumbers are r²SCAN's. A free energy adds the ideal gas and three modes for each atom that comes or goes, and no other change in the film's vibrations or edges. To see whether the glass itself had relaxed, each full shell's form was undone, with any missing O put back in the best of up to 25 holes. A form one hop away wasn't, and may include such a gain. It's the end of one of the lowest few hops, and others may end lower. In, Ga and Zn count as bonded to O within 2.65, 2.35 and 2.5 Å, and to H within 2.45, 2.2 and 2.25. A bond to O is broken or made if it passes that by 0.15 Å on both sides. Coordinates are in Å from the O, the vacant site, the H or the middle of two H.", "film's_making": "The film is modelled by 8 cubic, periodic and stoichiometric cells of 180 atoms, with no surface and no hydrogen of their own. A learned potential cooled each from a melt, at 10 K/ps from 1,900 to 700 K, at no pressure. r²SCAN relaxed the cells to zero pressure, though a cube keeps a shear stress of about 1 GPa, and aged them: it put a vacancy (neutral, and +2) or a proton at each O, or a hydride beside each metal atom, relaxed, undid that and relaxed again, and kept any form that was over 0.04 eV lower with no O–O or metal–metal bond. A wider search can still find lower ones. A sputtered or ALD film isn't made so, and its structure may differ.", "known_errors": "At 34 sites r²SCAN's search was repeated with twice the effort and another seed. Of their 60 forms, 49 kept their energy within 0.05 eV. Seven came out lower, by up to 0.4 eV (about 30% of r²SCAN's gap), and four higher, by up to 0.75. Forms in five compositions were relaxed again in cells eight times as large, in r²SCAN at the lower cutoff and with no new search. Some bare vacancies then gave their electrons to the band, and fell by 0.4 to 1.5 eV (30% of r²SCAN's gap or more), so the small cell can hold forms that a film wouldn't. They were all three neutral ones whose filled level lay within 0.3 eV of the conduction edge, three of 13 from there to 0.7, and seven of nine at +1 within 0.6, but none of 13 deeper forms. With electrons kept at the defect, 39 levels moved by 0.05 eV (root mean square; 4% of that gap), and 81 formation energies by 0.06, but 20 others, in which more than five atoms move over 0.5 Å, by 0.18 (15%). At the same structures, 16 r²SCAN levels differed in VASP by 0.04 eV, and 40 formation energies by 0.07 (root mean squares; 3 and 5% of the gap). From each method's conduction edge, 29 levels lay on average 0.57 eV higher in r²SCAN than in the RPA with G₀W₀'s edge, and 0.40 higher in HSE06 (19 and 14% of G₀W₀'s gap). DD-PBE0's and HISS's differed from the RPA's by 2 and 5% of it (root mean squares), though their gaps are 17% wider. Where the ionised vacancy barely stays at its site, how far it settles depends on the search. ", "lab_check": "We found no measured thermodynamic level or formation energy of this defect in an amorphous film, so those and their trends with composition are unchecked. In crystalline ZnO, each method makes the vacancy deep, with no stable +1 charge, as is observed. Its filled level's depth there was 32% (1.0 eV) less than its absorption peak's energy in HSE06, which misses our bar of 0.8 eV, and 9 to 11% less in DD-PBE0 and HISS. With no bar set, 53 neutral vacancies' filled levels in amorphous InGaZnO₄ were compared with the mean optical depths of states in two sorts of transistor, which were put down to vacancies only by comparison with DFT. On average HSE06's were 17 and 31% too shallow, DD-PBE0's 36 and 13% too deep, and HISS's within 15%. HSE06's gap of amorphous InGaZnO₄ is 21% under measured ones, and DD-PBE0's and HISS's are 8 to 9% over.", "cell": {"atoms": "In48 Ga24 O108", "side_Å": 13.2, "film's_density_g/cm³": 6.44}, "site": "cell 5, site 123 (In4), an O that was chosen at random, apart from its cell's others, but its defect then led to a lower form of the cell, in which it needn't be a typical one", "that_O_in_the_perfect_film": {"its_metals_(and_how_many_O_each_has)": "In at 2.11 Å (5 O), In at 2.13 Å (6 O), In at 2.26 Å (6 O), In at 2.26 Å (6 O)", "Bader_charge_e": -1.29, "electron's_potential_energy_over_the_mean_at_O_eV": -0.22, "atoms_within_3.5_Å_xyz": "O 0.00 0.00 0.00; In 1.14 -1.22 -1.30; In -1.37 1.55 -0.50; In 1.74 0.93 1.10; In -1.18 -0.76 1.77; O -0.02 2.50 1.12; O 2.72 -0.61 -0.03; O 0.31 0.49 2.77; O 0.08 -2.81 -0.43; O -2.61 0.65 0.98; O 2.06 0.23 -2.64; O -2.55 -2.09 0.61; O -0.51 2.70 -1.99; O -2.85 0.60 -1.89"}, "cell's_gap_eV": {"r²SCAN": 1.51, "HSE06": 2.47, "DD-PBE0": 3.25, "HISS": 3.41, "HSE06, relaxed": 2.43}, "calculated_static_permittivity_in_the_correction": 14.8, "charges": [{"charge": "+2", "starting_structures": "27, of which 3 went to another place or bonding", "film's_change": {"furthest_move": "O by 1.52 Å", "move_over_0.5_Å": "7 O and 1 In", "bonds_broken": "2 In–O and 2 Ga–O", "bonds_made": "4 In–O and 3 Ga–O"}, "formation_energy_eV": {"r²SCAN": 3.56, "HSE06": 3.7, "DD-PBE0": 4.41, "HISS": 4.9, "HSE06, relaxed": 3.85}, "of_which_the_images'_correction_in_r²SCAN_eV": 0.33, "a_lower_form_one_hop_away": {"hop": "the vacancy moves", "barrier_in_r²SCAN_eV": 0.41, "formation_energy_eV": {"r²SCAN": 1.52, "HSE06": 1.66, "DD-PBE0": 2.35, "HSE06, relaxed": 1.78}}}, {"charge": "+1", "starting_structures": "4", "trapped_electrons": {"of_the_highest_filled_level": "In with 4 O has 19% (and gains 0.33 e), In with 5 O has 16% (and gains 0.30 e)", "closest_of_those_metals": "In–In at 3.63 Å, against 3.82 in the perfect film"}, "film's_change": {"furthest_move": "O by 1.57 Å", "move_over_0.5_Å": "6 O", "bonds_broken": "2 In–O and 1 Ga–O", "bonds_made": "2 In–O and 2 Ga–O"}, "trapped_electrons'_Kohn–Sham_level_eV": {"r²SCAN": -0.52, "HSE06": -0.99, "DD-PBE0": -1.7, "HISS": -1.52, "HSE06, relaxed": -0.96}, "formation_energy_eV": {"r²SCAN": 3.57, "HSE06": 3.52, "DD-PBE0": 3.9, "HISS": 4.36, "HSE06, relaxed": 3.65}, "of_which_the_images'_correction_in_r²SCAN_eV": 0.09}, {"charge": "0", "starting_structures": "35", "trapped_electrons": {"of_the_highest_filled_level": "In with 4 O has 20% (and gains 0.60 e), In with 5 O has 16% (and gains 0.47 e)", "closest_of_those_metals": "In–In at 3.13 Å, against 3.82 in the perfect film"}, "film's_change": {"furthest_move": "O by 0.46 Å"}, "atoms_within_3.5_Å_xyz": "In 0.84 -0.95 -1.33; In -1.16 1.36 -0.64; In -1.27 -0.94 1.82; In 1.94 0.92 1.22; O -0.11 -2.52 -0.11; O 0.14 2.34 1.03; O 2.51 -0.63 -0.03; O 0.32 0.31 2.62; O -2.46 0.53 0.89; O 2.10 0.33 -2.68; O -0.45 2.74 -2.04; Ga -0.58 2.05 2.77", "trapped_electrons'_Kohn–Sham_level_eV": {"r²SCAN": -0.48, "HSE06": -0.98, "DD-PBE0": -1.68, "HISS": -1.46, "HSE06, relaxed": -1.06}, "formation_energy_eV": {"r²SCAN": 3.73, "HSE06": 3.52, "DD-PBE0": 3.57, "HISS": 4.06, "HSE06, relaxed": 3.6}}], "level_(+2/0)_from_the_conduction_edge_eV": {"r²SCAN": 0.09, "HSE06": -0.09, "DD-PBE0": -0.42, "HISS": -0.42, "HSE06, relaxed": -0.12}, "that_level_with_the_lower_forms_one_hop_away_eV": {"r²SCAN": 1.11, "HSE06": 0.93, "DD-PBE0": 0.61, "HISS": 0.71, "HSE06, relaxed": 0.91}, "stable_charge_at_the_conduction_edge,_before_any_hop": {"r²SCAN": "+2", "HSE06": "+1", "DD-PBE0": "0", "HISS": "0", "HSE06, relaxed": "0"}, "those_methods_agree_on_it": false, "levels_with_every_charge_at_the_chosen_site_eV": {"(+2/+1)": {"r²SCAN": 0.01, "HSE06": -0.18, "DD-PBE0": -0.51, "HISS": -0.54, "HSE06, relaxed": -0.2}, "(+1/0)": {"r²SCAN": 0.16, "HSE06": 0.0, "DD-PBE0": -0.34, "HISS": -0.3, "HSE06, relaxed": -0.05}}, "correlation_energy_U_there,_the_second_electron's_level_less_the_first's_eV": {"r²SCAN": 0.15, "HSE06": 0.18, "DD-PBE0": 0.17, "HISS": 0.24, "HSE06, relaxed": 0.15}, "notes": ["Adding this defect and undoing it lowered the cell by 0.23 eV in r²SCAN, so the search began again from the lower cell, in which the chosen O may have moved, and all values are counted from that.", "At charge +1, in r²SCAN, the highest filled level lies over the conduction edge or within 0.6 eV of it, so in a larger cell the band may take its electrons.", "In HSE06, DD-PBE0, HISS and relaxed HSE06, the other charge is the stable one after that hop.", "HSE06's relaxation of the perfect film moved an atom by 0.6 Å, so its formation energies may include a change of the film's own."], "note_on_the_runs": "A run of rough relaxations has up to four, with the time of all and the steps of the longest.", "run_times": ["rough r²SCAN relaxations of a search, in our DFT code, 22 runs (179 to 180 atoms): 73 to 509 s each on 8 vCPUs (AMD EPYC).", "relaxations with a learned potential, and not DFT, 3 runs (179 atoms): 7 to 8 s each on one shared H100.", "r²SCAN relaxation and single point, in our DFT code, 5 runs (179 to 180 atoms): 265 to 655 s each on 8 vCPUs (AMD EPYC, Intel Xeon).", "rough r²SCAN relaxations of a search, in our DFT code, 30 runs (179 to 180 atoms): 71 to 4,579 s each on 4 vCPUs (AMD EPYC, Intel Xeon).", "single points in HSE06, DD-PBE0, HISS, with the search for lower states, in our DFT code, 4 runs (179 to 180 atoms): 42 to 169 s each on one H100.", "HSE06 relaxation and single point, in our DFT code, 4 runs (179 to 180 atoms): 27 to 74 s each on one H100.", "the molecule O₂ in each method, in our DFT code (2 atoms): 82 s on one H200.", "r²SCAN force constants by finite differences, in our DFT code (180 atoms): 1,935 s on 8 vCPUs (Intel Xeon).", "single points in r²SCAN, HSE06, DD-PBE0, HISS, with the search for lower states, in our DFT code (180 atoms): 167 s on one H100.", "single points in HSE06, with the search for lower states, in our DFT code (180 atoms): 49 s on one H100."]}